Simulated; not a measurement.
{"formula": "Sr2TaN3", "space_group": "Cmc2_1", "property": "large polarons", "method": {"name": "r²SCAN, by Fröhlich's model and Feynman's solution of it, from the band masses, the Born charges and the vibrations at Γ", "program": "dft", "known_error": "In our tests on six simple semiconductors and halides, the electrons' coupling lay within 20% of the value that follows from measurements in five (listed by Devreese, arXiv:cond-mat/0004497) and was half of it in CuCl (whose measured phonon we took from memory), and holes, edges of d or f bands and compounds of Pb, Bi or Po weren't tested."}, "notes": ["Spin–orbit coupling is left out. Where an edge is made of the levels of Ta, other than s levels, it can change that carrier's mass severalfold, and the other values change with the mass.", "Masses are in electron masses, at the polar phonons' energy from each band edge, and α is the Fröhlich coupling. The model leaves out short-range forces, which can trap a carrier whatever its α.", "Here k is in the reciprocal vectors of the cell that is given.", "The remaining notes are on the crystal's structure and ground state.", "The gap in r²SCAN is typically 20 to 30% too narrow, by our tests."], "caution": "Some of these results are doubtful; see the notes after them.", "values": {"electron_frohlich_coupling": 1.35, "electron_polaron_binding_meV": 76, "electron_polaron_mass_m_e": 0.7, "hole_frohlich_coupling": 3.7, "hole_polaron_binding_meV": 215, "hole_polaron_mass_m_e": 9.8, "mean_longitudinal_polar_phonon_meV": 55}, "structure": {"cell": {"a": 11.783, "b": 6.869, "c": 5.579}, "sites": [["Sr", "8b", 0.1612, 0.1703, 0], ["Ta", "4a", 0, 0.345, 0.4732], ["N", "4a", 0, 0.3933, 0.1271], ["N", "8b", 0.1366, 0.198, 0.5318]], "relaxed_in": "r²SCAN", "starting_structure": "a guess, made by putting other elements into another crystal's structure, and relaxing or resizing it with learned potentials"}, "ground_state": {"method": "r²SCAN", "program": "dft", "energy_above_hull_meV_per_atom": 0, "magnetic_order": "none"}, "notes_on_the_results": {"notes": ["ε∞ is 4.88 and ε₀ is 10.6, and 1/ε∞ − 1/ε₀, as a mean over directions, is 0.110. The longitudinal polar modes that screen most lie between 20 and 96 meV. One mean stands for them only roughly.", "Electrons, at Γ: the conductivity mass is 0.55, and α uses ⟨√m⟩² = 0.55. Summed over the polar modes, α is 1.35, and with a mean phonon of 55 meV the length √(ħ/2mω) is 11.2 Å. The polaron is bound by 75.7 meV, and its mass is 0.70.", "Holes, at the zone-boundary point k = (1, 0, 0): the conductivity mass is 4.0, and α uses ⟨√m⟩² = 4.2. Summed over the polar modes, α is 3.70, and with a mean phonon of 55 meV the length √(ħ/2mω) is 4.1 Å. The polaron is bound by 215 meV, and its mass is 9.8. So heavy a carrier, with so short a length, may really be a small polaron, which this model doesn't describe."]}, "run_times": {"this_property": ["r²SCAN DFPT Γ-point phonons, permittivity and Born charges with their ground state (12 atoms, 72 k-points, further k-points of its own for the field's response): 28 s on 16 vCPUs (AMD EPYC).", "r²SCAN single point with band energies, 2 runs (12 atoms, 48 k-points, bands at 56 k-points): 26 to 93 s each on 4 vCPUs.", "Together these used 15 vCPU-minutes."]}}